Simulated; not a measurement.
{"formula": "Eu2GdOsO6", "space_group": "R-3", "property": "band gap", "method": {"name": "HSE06, without phonons or spin–orbit coupling", "program": "our DFT code", "known_error": "In our tests on three rock-salt chalcogenides of divalent europium, HSE06's gap was 1 to 1.5 eV narrower than the measured one, and we have no test on its other compounds."}, "notes": ["With divalent europium this gap depends on the code: VASP's is usually about 0.3 eV narrower than our DFT code's.", "HSE06 with spin–orbit coupling isn't set up here for magnets.", "Spin–orbit coupling, which is left out, may change this gap.", "Coordinates of k are in the reciprocal axes of the conventional cell.", "The remaining notes are on the crystal's structure and ground state.", "r²SCAN can make the volume of a compound of divalent Eu 5% too small.", "r²SCAN puts europium's filled 4f states too high, so the real gap may be much wider than r²SCAN's.", "The magnetic orders were compared without spin–orbit coupling, which is strong on Os, and can change which is lowest.", "r²SCAN can choose the wrong magnetic order, or give one to a crystal that really has none."], "caution": "Some of these results are doubtful; see the notes after them.", "values": {"band_gap_eV": 0.37, "gap_type": "direct", "valence_top_at": "Γ", "conduction_bottom_at": "Γ", "least_direct_gap_eV": 0.37, "band_gap_with_spin_orbit_eV": null}, "structure": {"cell": {"a": 5.931, "c": 13.604}, "sites": [["Eu", "6c", 0, 0, 0.2684], ["Gd", "3a", 0, 0, 0], ["Os", "3b", 0, 0, 0.5], ["O", "18f", 0.0309, 0.4209, 0.2491]], "relaxed_in": "r²SCAN", "starting_structure": "a calculated one from the Open Quantum Materials Database"}, "ground_state": {"method": "r²SCAN", "program": "our DFT code", "energy_above_hull_meV_per_atom": 79, "band_gap_eV": 0.06, "band_gap_with_spin_orbit_eV": 0.0, "magnetic_order": "ferrimagnetic"}, "notes_on_the_results": {"notes": ["Both edges belong to the majority spin.", "The valence bands are as high at a point near k = (0, 0, 0.83), to within 0.01 eV.", "HSE06 can hold up moments and open a false gap in a compound of a 4d or 5d metal that is really a metal, as many ruthenates and molybdates are.", "The remaining notes are on the crystal's structure and ground state.", "The crystal's relaxation began in space group P-1 with 10 atoms in the primitive cell, and ended within 0.03 Å of the higher symmetry of space group R-3.", "The Os ions lie on a symmetry axis and, by a rough count from the net moment, may have their d level partly filled, and no run started from a Jahn–Teller distortion that alternates from ion to ion. So r²SCAN could have missed a gap that needs such a distortion, or an order of the orbitals or charges."]}, "run_times": {"this_property": ["Our DFT code, HSE06 single point with band energies, 3 runs (10 atoms, 4×4×4 k-mesh, spin-polarised): from 49 s (bands at 1 k-point) to 2.5 min (bands at 3 k-points) on 16 vCPUs, summing to 5.4 min.", "Our DFT code, PBEsol+U single point (10 atoms, 3×3×3 k-mesh, spin-polarised): 8 s on 4 vCPUs (Intel Xeon).", "Our DFT code, PBEsol+U search for the lowest filling of the orbitals (10 atoms, 3×3×3 k-mesh, spin-polarised, light settings): 11 s on 4 vCPUs (Intel Xeon).", "Our DFT code, PBEsol+U single point, 5 runs (10 atoms, 3×3×3 k-mesh, spin-polarised): 5 to 6 s each on 4 vCPUs (Intel Xeon), summing to 29 s.", "Together these used 90 vCPU-minutes."]}}